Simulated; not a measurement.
{"formula": "HfTiO4", "space_group": "P2/c", "property": "point defect", "of": {"defect": "Hf on Ti's site"}, "method": {"name": "DD-RSH-CAM supercell at one k-point, with the atoms held where r²SCAN left them after a search in PBEsol, and corrected for its size", "program": "VASP 6.6.1, with our DFT code for the band gap and the permittivities, and pydefect 0.10.1 for the correction", "known_error": "This sort of defect wasn't checked systematically, but donors' levels deeper than 0.1 eV were 0.4 eV from measured ones on average, and anion vacancies' 0.2 eV."}, "notes": ["Charges from +2 to −2 were calculated, in a supercell of 96 atoms whose images lie 10.3 Å apart. There, at one mean-value k-point, away from Γ, VASP relaxed 16 defect structures with PBEsol, and then, with r²SCAN, the best at each charge that the defect held. A relaxation stops, often at its first step in the second functional, once it is predicted to gain under 4 meV more in the first or 8 meV in the second, and that gain is counted. One that runs out of steps may have up to 50 meV left. The size correction (after Kumagai and Oba) uses a static permittivity of 19 to 44 by axis.", "Where Hf has a partly filled d or f shell, its levels are less sure, since its structures and spins come from semilocal functionals, and a hybrid too can misplace such a shell.", "An electron that might trap itself beside it wasn't sought. This Hf has no valence electron left to give once the defect's charge is 0, so at +2 the further holes are on the host's atoms. Only the nearest neighbours are listed, so longer bonds may be left out.", "The remaining notes are on the crystal's structure and ground state.", "In a wide-gap oxide of Ti, V, Nb, Ta, Mo or W, the gap in r²SCAN is typically 0 to 15% below the measured edge of absorption, by our tests."], "caution": "Some of these results are doubtful; see the notes after them.", "values": {"host_band_gap_eV": 5.79, "stable_charges": null, "transition_levels": [{"charges": "+2/0", "above_valence_band_eV": null, "below_conduction_band_eV": null}]}, "structure": {"cell": {"a": 4.884, "b": 5.163, "c": 5.021, "beta": 97}, "sites": [["Hf", "2e", 0, 0.2369, 0.25], ["Ti", "2f", 0.5, 0.6971, 0.25], ["O", "4g", 0.2377, 0.0764, 0.5902], ["O", "4g", 0.2544, 0.4355, 0.9944]], "relaxed_in": "r²SCAN", "starting_structure": "a calculated one from the Alexandria database"}, "ground_state": {"method": "r²SCAN", "program": "our DFT code", "energy_above_hull_meV_per_atom": 17, "magnetic_order": "none"}, "notes_on_the_results": {"notes": ["VASP then ran DD-RSH-CAM on three of the defect's structures and on the perfect cell, with the atoms held. Those are the states that were stable in r²SCAN or might become so, with any other spin that lay lowest in PBEsol but that neither of the two could hold, and the hybrid hasn't tested any other charge. The valence-band top is the perfect cell's highest level, moved by r²SCAN's step from its k-point to the true top, and the gap of 5.8 eV is DD-RSH-CAM's by our DFT code. These values leave out spin–orbit coupling, which hardly changes the ground state's gap. DD-RSH-CAM's share of exact exchange falls from 100% at short range to 18% at long range, which is the inverse of the crystal's electronic permittivity, and is half way between at 0.3 Å. Where a band edge is made of d levels whose shell isn't full, DD-RSH-CAM's gap can be far too wide: by 1 to 3 eV in the monoxides from MnO to NiO (Liu et al., 2020, J. Phys.: Condens. Matter 32, 015502). In our tests it is 0.7 eV too wide in TiO₂, whose shell is empty, and in LiCoO₂, whose cobalt has no moment, it is 6.5 eV where HSE06 gives 4.2.", "The study in r²SCAN has these doubts. A hole traps itself beside it by 0.46 eV, and in the perfect crystal by 0.46 eV, so the defect hardly binds it, and the energy and levels at a charge of +1 aren't counted. Whether a charge more positive than 0 is stable isn't known, since that turns on an energy that this method can't give. The hybrid ran only on its structures, so a level beside a charge of +1 isn't settled here either.", "As the Fermi level rises through the gap, the defect's charge seems to go from +2 to 0. (+2/0) isn't settled, and came out 1.09 eV above the valence-band top and 4.70 eV below the conduction-band bottom. It takes more than one electron at once (negative U), and there the charge +1 lies 0.14 eV higher. No negative state was found to be stable in the gap.", "Counting from the valence-band top, the study from r²SCAN's energies, in HSE06's gap of 4.8 eV, has (+2/+1) at 0.46 eV; (+1/0) at 0.46 eV. That puts (+2/+1) 4.37 eV and (+1/0) 4.37 eV below HSE06's conduction-band bottom. That study's energy at a charge of +1 isn't plain r²SCAN's, whose self-interaction tends to spread a carrier. The trapped hole's energy is taken from its orbital, as calculated in the same structure without that carrier. Not all of that study's levels are settled.", "At a charge of 0, it has 6 O at 1.97 to 2.18 Å, where Ti had 6 O at 1.84 to 2.13 Å. At a charge of +2, it has 7 O at 1.92 to 2.28 Å, where Ti had 6 O at 1.84 to 2.13 Å, and lies 0.4 Å off the site, and one O atom has moved 0.8 Å off its site, and two O have formed a bond of 1.51 Å.", "At a charge of +2, DD-RSH-CAM leaves a force of 1.3 eV/Å, net of any in the perfect cell, on an atom, so that state might gain up to some tenths of an eV by relaxing. With self-interaction taken out, the study in r²SCAN traps a hole 0.46 eV from the valence-band top, at a charge of +1. Methods can differ by half an eV or more on such a carrier, even on one structure."]}, "run_times": {"this_property": ["Our DFT code, r²SCAN DFPT permittivity and Born charges with their ground state (12 atoms, 90 k-points, further k-points of its own for the field's response): 8 s on 16 vCPUs (AMD EPYC).", "Our DFT code, RPA@r²SCAN dielectric matrix at one q-point with its ground state (12 atoms, 4 k-points, 1,128 empty bands, 150 eV screening cutoff): 16 s on 16 vCPUs (AMD EPYC).", "Our DFT code, DD-RSH-CAM single point (12 atoms, 40 k-points): 31 s on 16 vCPUs (AMD EPYC).", "Our DFT code, DD-RSH-CAM's screened stand-in single point with band energies (12 atoms, 40 k-points, bands at 5 k-points): 73 s on 16 vCPUs (AMD EPYC).", "Our DFT code, r²SCAN single point (12 atoms, 90 k-points): 10 s on 4 vCPUs (AMD EPYC).", "Our DFT code, HSE06 single point with band energies (12 atoms, 40 k-points, bands at 5 k-points): 46 s on 16 vCPUs (AMD EPYC).", "Our DFT code, r²SCAN single point with band energies (12 atoms, 160 k-points, bands at 4 k-points): 12 s on 4 vCPUs (AMD EPYC).", "Our DFT code, r²SCAN DFPT Γ-point phonons, permittivity and Born charges with their ground state (12 atoms, 90 k-points, further k-points of its own for the field's response): 23 s on 16 vCPUs (AMD EPYC).", "pydefect, finite-size charge corrections, 20 runs: 2 to 5 s each on 4 vCPUs, summing to 52 s.", "Its runs, timed or not, include those on the perfect crystal, and the semilocal search for the defect's structures."]}}